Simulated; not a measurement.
{"step": "CH3C(O)CCCH2* → CH3CCCCH2* + O*", "face": "CsCl-type RuSi(110)", "about": "Part of a network of reactions for the thermal atomic layer deposition of RuSi on itself. The slab was cut from the crystal at rev-vdW-DF2's lattice (a = 2.931 Å), and is 6.3 Å thick, with its lowest 50% of atoms held and Ru and Si outermost. In rev-vdW-DF2 it had the lowest surface energy of 8 endings of 5 low-index faces that aren't polar, each in its smallest cell, at chemical potentials midway between those of the film's equilibria with its two neighbouring solids. In rev-vdW-DF2's tests of this slab with Cl, CO and an adatom, a finer k-mesh than the energies' moved an energy of adsorption by up to 0.03 eV (1.5%), a wider cell (where the site was the same) by 0.02 eV (1.1%), and more held layers by 0.04 eV (2.2%), where the percentages are of those energies' mean size. The film is taken to be this form of the crystal, though it may grow in another, or be amorphous.", "method": "Plane-wave PAW DFT in our DFT code. rev-vdW-DF2 made the structures and vibrations, from starts that learned potentials proposed, and r²SCAN+rVV10, optB88-vdW and RPBE are single points on those structures. optB88-vdW is close kin to rev-vdW-DF2, so their agreement shows little, and RPBE has no dispersion, so it binds large fragments too weakly. A star marks what is adsorbed. Each fragment is alone in its cell on a clean face, where a film that grows is crowded and rough. Energies are electronic, with no zero-point energy unless they say so. The slab is Ru32Si32, with its lowest 32 atoms held, in a cell of 0.97 nm² by 25 Å, with a dipole correction. Its k-mesh is 2×2 shifted for structures and 3×3 for energies, which are extrapolated from a Gaussian smearing of 0.2 eV. Each energy had a search for lower electronic states. rev-vdW-DF2's also tested for a magnet, and the other methods have spin only where it found one. Wavenumbers are with the slab held still, so by the reduced mass the stretch of a bond to one of its atoms is too low, by up to about half where that atom is much the lighter. Reactants and products are each at their lowest found, and apart, from runs that aren't among those timed here. Atoms count as bonded within 1.22 times the sum of their covalent radii plus 0.1 Å, and hollows of different stacking aren't told apart.", "search": "The learned potential PET-MAD began 18 scans and 40 guesses with the bonds half made, and refined the lowest, which it also tried at 24 other places. Another learned potential climbed from 32 copies of the lowest tops. DFT tried 1 of the lowest paths, and a lower one may exist. Moves between sites and conformers are taken to be faster than the step. One calculator jumped between all these structures, which is the likely cause of any warning on its trajectory's energy.", "known_errors": ["Against 15 barriers of small molecules on Ru, Rh, Ir and NiAl, derived from measurements (three are those of functionals that match molecular beams, one of them RPBE), the mean absolute error was 0.41 eV (46% of the mean size) in rev-vdW-DF2, 0.50 (55%) in r²SCAN+rVV10, 0.35 (39%) in optB88-vdW and 0.16 (18%) in RPBE. On average rev-vdW-DF2 put the 7 from the gas 0.56 eV (77%) too low, the 5 splittings on the surface 0.29 eV (31%) too low and the 3 recombinations 0.28 eV (22%) too high. In rev-vdW-DF2, 29 differences between them of over 0.2 eV (0.87 on average) were 58% off, and 86% had the right sign. So rev-vdW-DF2 missed our pass mark (0.2 eV and 25%, with differences under 50% off and 85% right in sign). RPBE met it. Trends between faces are barely tested. No measured case had a halogen, a precursor or a large ligand, or was on Mo or a silicide.", "A random 162 steps were searched again on PET-MAD alone, about three times as hard and from another seed. In rev-vdW-DF2 its top was over 0.1 eV lower (about 14% of a typical barrier) in 24, and that much higher in 11. Only 10 of the lower ones were converged saddles that lead to the products, and those were at most 0.5 eV lower.", "As a test of the program alone, VASP made r²SCAN+rVV10 single points on the same structures for 1099 steps of smaller fragments without spin. Its barriers differed from our DFT code's by a mean 0.004 eV (0.6% of their mean size), and by at most 0.03."], "outcome": "The top is a saddle that was converged on DFT's forces, with a negative curvature along its mode. DFT relaxations from its two sides gave the structures before and after it. Those could stop at 0.05 eV/Å, so either may be a shelf and no true minimum.", "top_above_the_reactants_eV": {"rev-vdW-DF2": 1.15, "r²SCAN+rVV10": 1.17, "optB88-vdW": 1.1, "RPBE": 1.21, "range": "0.11 eV, 10% of their mean size (0.07 eV without RPBE)"}, "reaction_energy_eV": {"rev-vdW-DF2": 0.41, "r²SCAN+rVV10": 0.35, "optB88-vdW": 0.39, "RPBE": 0.72, "range": "0.37 eV, 79% of their mean size (0.06 eV without RPBE)", "signs": "agree"}, "rates": {"about": "By transition-state theory, at kT/h over the highest in free energy of the top and the two sides, with no tunnelling, diffusion or count of equivalent paths. Where two fragments meet, a constant is per site, and is to be multiplied by both coverages. The adsorbate's atoms vibrate harmonically on a rigid slab, with imaginary modes and those under 50 cm⁻¹ raised to that, which understates the entropy of what is loosely bound.", "°C": [200, 300, 400], "forward": {"rev-vdW-DF2_zero_point_change_to_the_top_eV": -0.08, "rev-vdW-DF2_prefactor_over_the_top_at_300_°C_per_s": "8.2e+12", "log10_rate_constant_per_s": {"rev-vdW-DF2": [1.4, 3.5, 4.9], "r²SCAN+rVV10": [1.2, 3.3, 4.8], "optB88-vdW": [2.0, 4.0, 5.4], "RPBE": [0.8, 3.0, 4.5], "range": [1.2, 1.0, 0.9], "range_without_RPBE": [0.8, 0.7, 0.6]}}, "backward": {"rev-vdW-DF2_zero_point_change_to_the_top_eV": -0.05, "rev-vdW-DF2_prefactor_over_the_top_at_300_°C_per_s": "3.1e+13", "log10_rate_constant_per_s": {"rev-vdW-DF2": [6.0, 7.3, 8.3], "r²SCAN+rVV10": [5.1, 6.6, 7.7], "optB88-vdW": [6.4, 7.7, 8.6], "RPBE": [8.7, 9.6, 10.2], "range": [3.6, 3.0, 2.5], "range_without_RPBE": [1.3, 1.1, 0.9]}}}, "in_rev-vdW-DF2": {"apart": {"CH3C(O)CCCH2*": "C to 1 Ru; C to 1 Ru and 1 Si (×2); O to 1 Ru", "CH3CCCCH2*": "C to 1 Ru; C to 2 Ru; C to 1 Ru and 1 Si (×2)", "O*": "O to 2 Ru and 1 Si"}, "along_the_path": {"before": {"eV_against_the_top_on_the_structures_mesh": -0.69, "parting_C6–O11_Å": 1.39, "bonded": "C to 1 Ru (×2); C to 1 Ru and 1 Si; O to 1 Si"}, "top": {"eV_against_the_top_on_the_structures_mesh": 0.0, "parting_C6–O11_Å": 2.06, "bonded": "C to 1 Ru (×2); C to 2 Ru and 1 Si; O to 1 Ru and 1 Si"}, "after": {"eV_against_the_top_on_the_structures_mesh": -0.59, "parting_C6–O11_Å": 3.12, "bonded": "C to 1 Ru (×2); C to 1 Ru and 1 Si; O to 2 Ru and 1 Si"}}, "at_the_top": {"bonds_to_the_slab_Å": {"C4–Ru(s)": [2.09], "C5–Si(s)": [1.89], "C5–Ru(s)": [2.4, 2.49], "C6–Ru(s)": [2.06], "O11–Si(s)": [1.67], "O11–Ru(s)": [2.26]}, "own_bonds_Å": {"C1–C4": 1.34, "C4–C5": 1.44, "C5–C6": 1.4, "C6–C7": 1.48}, "bader_charge_e": -2.07, "bader_charges_e": {"C1": -0.02, "C4": -0.22, "C5": -0.72, "C6": -0.1, "C7": 0.07, "O11": -1.25}, "work_function_eV": {"clean": 5.14, "with_it": 4.62}, "d_band_centre_of_the_bonded_atoms_when_clean_eV": -1.33, "largest_move_of_a_slab_atom_Å": 0.33, "wavenumbers_cm-1": "315i 85 117 148 173 204 233 309 314 346 372 443 479 612 648 691 843 853 947 1005 1042 1056 1330 1352 1392 1403 1426 1612 2919 2987 3018 3032 3112", "structure_Å": "C1 0.00 0.00 3.08; H2 -0.13 0.67 3.93; H3 -0.14 -1.07 3.26; C4 0.30 0.47 1.86; C5 0.55 1.80 1.36; C6 1.55 2.72 1.71; C7 2.06 3.06 3.06; H8 2.85 3.83 3.02; H9 1.25 3.40 3.73; H10 2.50 2.14 3.48; O11 0.64 4.52 1.30; Ru(s) 0.67 -0.24 -0.06; Si(s) -0.50 2.33 -0.11; Ru(s) 2.46 2.17 -0.04; Si(s) 1.65 4.55 -0.03; Ru(s) -1.11 4.70 -0.12"}}, "run_times": ["a search for a fragment's poses with the learned potential PET-MAD (75 atoms): 698 s on 16 vCPUs (Intel Xeon).", "a search for a step's saddles with the learned potential PET-MAD (75 atoms): 319 s on 16 vCPUs (AMD EPYC).", "rev-vdW-DF2 search for a saddle and its ends in our DFT code, with the learned potential PET-MAD choosing the steps (75 atoms): 304 s on 16 vCPUs (AMD EPYC).", "rev-vdW-DF2 relaxation of a slab in our DFT code (64 atoms): 22 s on 16 vCPUs (AMD EPYC).", "rev-vdW-DF2 single point on a slab in our DFT code, with a search for lower electronic states, 3 runs (64 to 75 atoms): 13 to 206 s each on 16 vCPUs (AMD EPYC).", "r²SCAN+rVV10 single point on a slab in our DFT code, with a search for lower electronic states, 2 runs (64 to 75 atoms): 79 to 124 s each on 16 vCPUs (AMD EPYC).", "optB88-vdW single point on a slab in our DFT code, with a search for lower electronic states, 2 runs (64 to 75 atoms): 22 to 43 s each on 16 vCPUs (AMD EPYC).", "RPBE single point on a slab in our DFT code, with a search for lower electronic states, 2 runs (64 to 75 atoms): 19 to 73 s each on 16 vCPUs (AMD EPYC, Intel Xeon).", "searches for saddles and their ends with a learned potential, and not DFT (75 atoms): 6 s on one shared H100.", "rev-vdW-DF2 force constants of an adsorbate by finite differences in our DFT code, 2 runs (75 atoms): 332 to 516 s each on 16 vCPUs (AMD EPYC, Intel Xeon)."]}